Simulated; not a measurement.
{"formula": "NaI3O8", "space_group": "P-4", "property": "electric field gradients and quadrupole couplings", "method": {"name": "r²SCAN", "program": "dft", "known_error": "In our tests on 74 crystals, 83 quadrupole couplings of various elements lay typically 10% from the measured ones, and within 25% four times in five, though small ones can be far off."}, "notes": ["The gradients are for atoms at rest. Vzz is the tensor's principal value of largest size. A coupling is the size of eQVzz/h, for the isotope's tabulated quadrupole moment Q (Stone, IAEA, INDC(NDS)-0833, 2021). A site's number counts its element's sites in the structure's order.", "Spin–orbit coupling is left out, which can move the gradients at and beside I. In our tests it moved some heavy elements' by next to nothing, and Bi's in Bi₂Se₃ by over half.", "The remaining notes are on the crystal's structure and ground state.", "The gap in r²SCAN is typically 20 to 30% too narrow, by our tests."], "values": {"sites": {"Na1": {"Vzz_1e21_V_per_m2": 0.53, "asymmetry": 0.0, "isotope": "23Na", "quadrupole_coupling_size_MHz": 1.34, "highest_NQR_line_MHz": 0.668}, "Na2": {"Vzz_1e21_V_per_m2": 0.24, "asymmetry": 0.0, "isotope": "23Na", "quadrupole_coupling_size_MHz": 0.613, "highest_NQR_line_MHz": 0.307}, "I1": {"Vzz_1e21_V_per_m2": -61.6, "asymmetry": 0.54, "Vzz_axis": "along c", "isotope": "127I", "quadrupole_coupling_size_MHz": 1025, "highest_NQR_line_MHz": 292}, "I2": {"Vzz_1e21_V_per_m2": -58.8, "asymmetry": 0.54, "Vzz_axis": "at 49° to its shortest bond (to O)", "isotope": "127I", "quadrupole_coupling_size_MHz": 979, "highest_NQR_line_MHz": 279}, "O1": {"Vzz_1e21_V_per_m2": 15.6, "asymmetry": 0.07, "isotope": "17O", "quadrupole_coupling_size_MHz": 9.65, "highest_NQR_line_MHz": 2.89}, "O2": {"Vzz_1e21_V_per_m2": 12.9, "asymmetry": 0.77, "isotope": "17O", "quadrupole_coupling_size_MHz": 8.0, "highest_NQR_line_MHz": 2.2}, "O3": {"Vzz_1e21_V_per_m2": 15.9, "asymmetry": 0.07, "isotope": "17O", "quadrupole_coupling_size_MHz": 9.86, "highest_NQR_line_MHz": 2.95}, "O4": {"Vzz_1e21_V_per_m2": 13.8, "asymmetry": 0.04, "isotope": "17O", "quadrupole_coupling_size_MHz": 8.54, "highest_NQR_line_MHz": 2.56}}}, "structure": {"cell": {"a": 8.15, "c": 5.766}, "sites": [["Na", "1a", 0, 0, 0], ["Na", "1c", 0.5, 0.5, 0], ["I", "2g", 0, 0.5, 0.1059], ["I", "4h", 0.23, 0.2482, 0.613], ["O", "4h", 0.0133, 0.2257, 0.6583], ["O", "4h", 0.0891, 0.7343, 0.1412], ["O", "4h", 0.1675, 0.4472, 0.3017], ["O", "4h", 0.2682, 0.4272, 0.7873]], "relaxed_in": "r²SCAN", "starting_structure": "a calculated one from the Materials Project"}, "ground_state": {"method": "r²SCAN", "program": "dft", "energy_above_hull_meV_per_atom": 0, "magnetic_order": "none"}, "notes_on_the_results": {"notes": ["By Löwdin's projections, I1's p orbital along the axis of Vzz holds 1.15 electrons, and the two across it 0.83 each on average; I2's p orbital along the axis of Vzz holds 1.12 electrons, and the two across it 0.84 each on average. These counts move charge from anions to cations, so they compare only between sites with like neighbours, and to about 0.03 electron. In our tests such counts followed large changes of a gradient, but not always those of about 10%."]}, "run_times": {"this_property": ["r²SCAN single point with electric field gradients (24 atoms, 128 k-points): 11 s on 16 vCPUs (AMD EPYC).", "r²SCAN single point (24 atoms, 128 k-points): 19 s on 16 vCPUs (AMD EPYC).", "Together these used 8.0 vCPU-minutes."]}}